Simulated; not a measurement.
{"formula": "C16H26N2O7", "space_group": "P1", "property": "orbital make-up of the electronic states", "method": {"name": "r²SCAN+rVV10, with Löwdin's projections of the states", "program": "our DFT code", "known_error": "In our tests on 61 crystals, our DFT code and VASP agreed within 0.05 eV on a centre and 1 point on a share nine times in ten, but another choice of orbitals often changes a share by 10 to 60% of itself, and typically moves a centre by 0.1 eV, or by 0.3 for an early metal's d and 0.7 for a metal's p."}, "notes": ["Our DFT code projects the states on free atoms' orbitals, made orthogonal by Löwdin's method, and our own script averages over energy, so counts and shares are approximate.", "A shell's centre is the mean energy of the middle 80% of its filled states, over all its element's atoms, and its marks are the means around their 10% and 90% points. Its count includes its share of the bonds, so a formally empty shell has one too.", "What a shell has below the lowest energy that is counted, as in the 2s bands of N, O and F, is left out, so its count can be short.", "Energies are from the valence-band top, and states are counted down to −12 eV. A shell may have gaps between its marks, so its centre is a mean and needn't be a level. Weight in a distant band can pull a mark far out, and the centre too.", "The shares of the highest filled and the lowest empty state are means over any states that are degenerate with them. Those within 0.3 eV can differ, since a flatter band nearby can outweigh that state.", "The rest of the states lies in shells that aren't named, such as most elements' outer s, or in no orbital, as between the atoms.", "The remaining notes are on the crystal's structure and ground state.", "The gap in r²SCAN+rVV10 is typically 20 to 30% too narrow, by our tests."], "structure": {"cell": {"a": 7.381, "b": 7.415, "c": 7.914, "alpha": 75.16, "beta": 87.96, "gamma": 83.6}, "sites": [["C", "1a", 0, 0, 0], ["C", "1a", 0.0026, 0.4665, 0.2293], ["C", "1a", 0.0992, 0.8299, 0.5533], ["C", "1a", 0.1961, 0.5047, 0.2545], ["C", "1a", 0.2833, 0.8317, 0.6262], ["C", "1a", 0.3057, 0.323, 0.3545], ["C", "1a", 0.4436, 0.2204, 0.8603], ["C", "1a", 0.492, 0.376, 0.3851], ["C", "1a", 0.6415, 0.2142, 0.9084], ["C", "1a", 0.7738, 0.1695, 0.7696], ["C", "1a", 0.7725, 0.8127, 0.4062], ["C", "1a", 0.811, 0.7051, 0.575], ["C", "1a", 0.8711, 0.055, 0.1381], ["C", "1a", 0.8998, 0.9284, 0.3196], ["C", "1a", 0.9718, 0.1475, 0.8265], ["C", "1a", 0.9751, 0.714, 0.6495], ["H", "1a", 0.0086, 0.2817, 0.8413], ["H", "1a", 0.0069, 0.6319, 0.7813], ["H", "1a", 0.0609, 0.1094, 0.7252], ["H", "1a", 0.1393, 0.9871, 0.047], ["H", "1a", 0.1918, 0.6061, 0.3341], ["H", "1a", 0.1892, 0.5752, 0.0056], ["H", "1a", 0.2183, 0.0983, 0.3062], ["H", "1a", 0.2393, 0.2799, 0.4827], ["H", "1a", 0.2759, 0.8184, 0.7668], ["H", "1a", 0.3457, 0.9584, 0.5624], ["H", "1a", 0.3736, 0.7124, 0.6043], ["H", "1a", 0.3528, 0.2461, 0.9652], ["H", "1a", 0.4144, 0.3329, 0.7423], ["H", "1a", 0.4187, 0.0879, 0.8332], ["H", "1a", 0.5021, 0.6725, 0.045], ["H", "1a", 0.5914, 0.1062, 0.172], ["H", "1a", 0.6487, 0.9383, 0.0627], ["H", "1a", 0.6459, 0.8018, 0.3464], ["H", "1a", 0.6672, 0.3465, 0.9362], ["H", "1a", 0.7161, 0.6376, 0.0393], ["H", "1a", 0.7566, 0.3389, 0.3412], ["H", "1a", 0.7128, 0.6147, 0.645], ["H", "1a", 0.7411, 0.0401, 0.74], ["H", "1a", 0.7511, 0.2823, 0.6508], ["H", "1a", 0.8927, 0.197, 0.1422], ["H", "1a", 0.9739, 0.8617, 0.9865], ["O", "1a", 0.2799, 0.5776, 0.091], ["O", "1a", 0.3163, 0.1821, 0.2637], ["O", "1a", 0.5057, 0.4965, 0.4631], ["O", "1a", 0.6123, 0.7339, 0.0092], ["O", "1a", 0.6281, 0.2881, 0.3196], ["O", "1a", 0.9219, 0.3862, 0.3664], ["O", "1a", 0.9414, 0.513, 0.0766], ["N", "1a", 0.06, 0.9369, 0.392], ["N", "1a", 0.6784, 0.0679, 0.0793]], "relaxed_in": "r²SCAN+rVV10", "starting_structure": "a measured one from the Crystallography Open Database"}, "values": {"filled_shells": {"C 2p": {"electrons_per_atom": 2.7, "centre_eV": -4.57, "lower_mark_eV": -8.7, "upper_mark_eV": -1.3}, "H 1s": {"electrons_per_atom": 0.6, "centre_eV": -5.12, "lower_mark_eV": -9.5, "upper_mark_eV": -2.1}, "O 2p": {"electrons_per_atom": 4.8, "centre_eV": -3.33, "lower_mark_eV": -7.7, "upper_mark_eV": -0.6}, "N 2p": {"electrons_per_atom": 3.7, "centre_eV": -5.33, "lower_mark_eV": -9.7, "upper_mark_eV": -0.9}}, "shares_within_0.3_eV_of_the_valence_band_top_percent": {"O 2p": 76, "C 2p": 17, "N 2p": 2, "H 1s": 1, "the rest": 4}, "shares_within_0.3_eV_of_the_conduction_band_bottom_percent": {"C 2p": 67, "N 2p": 23, "H 1s": 3, "O 2p": 1, "the rest": 6}, "shares_of_the_highest_filled_state_percent": {"O 2p": 74, "C 2p": 20, "N 2p": 1, "H 1s": 1, "the rest": 4}, "shares_of_the_lowest_empty_state_percent": {"C 2p": 67, "N 2p": 22, "H 1s": 3, "O 2p": 2, "the rest": 6}}, "ground_state": {"method": "r²SCAN+rVV10", "program": "our DFT code", "energy_above_hull_meV_per_atom": 128, "magnetic_order": "none"}, "run_times": {"this_property": ["Our DFT code, r²SCAN+rVV10 single point with density of states (51 atoms, 4×4×4 k-mesh, 8×8×8 k-mesh for the density of states): 3.1 min on 16 vCPUs (AMD EPYC)."]}}